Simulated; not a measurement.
{"formula": "WAlGe", "space_group": "I4mm", "property": "electric field gradients and quadrupole couplings", "method": {"name": "r²SCAN", "program": "dft", "known_error": "In our tests on 74 crystals, 83 quadrupole couplings of various elements lay typically 10% from the measured ones, and within 25% four times in five, though small ones can be far off."}, "notes": ["The gradients are for atoms at rest. Vzz is the tensor's principal value of largest size. A coupling is the size of eQVzz/h, for the isotope's tabulated quadrupole moment Q (Stone, IAEA, INDC(NDS)-0833, 2021).", "Spin–orbit coupling is left out, which can move the gradients at and beside W. In our tests it moved some heavy elements' by next to nothing, and Bi's in Bi₂Se₃ by over half.", "We haven't compared a gradient at W with measurement, so the known error doesn't cover it."], "caution": "Some of these results are doubtful; see the notes after them.", "values": {"sites": {"W": {"Vzz_1e21_V_per_m2": -4.64, "asymmetry": 0.0}, "Al": {"Vzz_1e21_V_per_m2": -1.63, "asymmetry": 0.0, "Vzz_axis": "along c (along its bonds to Ge and W)", "isotope": "27Al", "quadrupole_coupling_size_MHz": 5.76, "highest_NQR_line_MHz": 1.73}, "Ge": {"Vzz_1e21_V_per_m2": 2.21, "asymmetry": 0.0, "isotope": "73Ge", "quadrupole_coupling_size_MHz": 10.5, "highest_NQR_line_MHz": 1.75}}}, "structure": {"cell": {"a": 3.267, "c": 8.423}, "sites": [["W", "2a", 0, 0, 0], ["Al", "2a", 0, 0, 0.3271], ["Ge", "2a", 0, 0, 0.657]], "relaxed_in": "r²SCAN", "starting_structure": "a calculated one from the Alexandria database"}, "ground_state": {"method": "r²SCAN", "program": "dft", "energy_above_hull_meV_per_atom": 84, "magnetic_order": "none"}, "notes_on_the_results": {"notes": ["By Löwdin's projections, Al's p orbital along the axis of Vzz holds 0.78 electrons, and the two across it 0.70 each on average. These counts move charge from anions to cations, so they compare only between sites with like neighbours, and to about 0.03 electron. In our tests an imbalance of under 0.2 electron followed the gradient poorly.", "At W and Ge, a coarser mesh of k-points may change the gradient by up to a quarter, or by 0.04 × 10²¹ V/m² where it is small.", "The remaining notes are on the crystal's structure and ground state.", "Another structure of this formula, one built by analogy with a form of MoAlGe, in space group P3_212, lies 64 meV per atom below the crystal."]}, "run_times": {"this_property": ["r²SCAN single point with electric field gradients (3 atoms, 23,328 k-points): 7 s on 16 vCPUs (AMD EPYC).", "r²SCAN single point with electric field gradients (3 atoms, 9,000 k-points): 45 s on 4 vCPUs (Intel Xeon).", "r²SCAN single point (3 atoms, 4,608 k-points): 35 s on 4 vCPUs (Intel Xeon).", "Together these used 7.2 vCPU-minutes."]}}